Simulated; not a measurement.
{"formula": "NaHoCr2O8", "space_group": "I-4m2", "property": "effective masses", "method": {"name": "r²SCAN without spin–orbit coupling or phonons, as the bare bands' conductivity masses, averaged over each edge's carriers at 300 K", "program": "Our DFT code and BoltzTraP2 26.3.1"}, "notes": ["A carrier's mass is the harmonic mean over directions.", "The distance to the next band is the least at one k-point, among the states within 0.1 eV of the edge.", "Real 4f levels, which are left out, can lie within the gap, and then take the place of a band edge.", "The remaining notes are on the crystal's structure and ground state.", "Ho is calculated as trivalent, with its 4f electrons held in the core, so their moment and levels are left out. Its PAW file is pslibrary's, regenerated with an added f projector that was set by agreement with VASP.", "The gap in r²SCAN is usually too narrow, but the 4f levels that are left out, above all Pr's and Tb's, can really lie inside a wide gap, and make the real one narrower still."], "caution": "Some of these results are doubtful; see the notes after them.", "structure": {"cell": {"a": 7.124, "c": 6.147}, "sites": [["Na", "2a", 0, 0, 0], ["Ho", "2c", 0, 0.5, 0.25], ["Cr", "2b", 0, 0, 0.5], ["Cr", "2d", 0, 0.5, 0.75], ["O", "8i", 0.1869, 0, 0.6554], ["O", "8i", 0.3219, 0, 0.0812]], "relaxed_in": "r²SCAN", "starting_structure": "a calculated one from the Alexandria database"}, "values": {"electron_mass_mₑ": 1.3, "electron_masses_by_direction_mₑ": {"in the ab plane": 1.3, "along c": 1.2}, "electron_density_of_states_mass_mₑ": 1.2, "effective_density_of_conduction_states_at_300_K_per_cm3": 3.3e+19, "conduction_bottom_at": "Γ", "distance_to_the_next_conduction_band_eV": 0.38, "hole_mass_mₑ": 5.0, "hole_masses_by_direction_mₑ": {"in the ab plane": 4.0, "along c": 9.9}, "hole_density_of_states_mass_mₑ": 6.4, "effective_density_of_valence_states_at_300_K_per_cm3": 4e+20, "valence_top_at": "Γ", "distance_to_the_next_valence_band_eV": 0.08}, "ground_state": {"method": "r²SCAN", "program": "our DFT code", "energy_above_hull_meV_per_atom": 0, "magnetic_order_without_4f_moments": "none"}, "notes_on_the_results": {"on_the_method": {"known_error": "We have no test on bands as narrow as its holes', whose masses depend strongly on the functional, and whose real carriers often hop as small polarons."}}, "run_times": {"this_property": ["Our DFT code, r²SCAN single point with band energies, 2 runs (12 atoms, 4×4×4 k-mesh): 14 s (bands at 32 k-points) and 19 s (bands at 40 k-points) on 4 vCPUs (Intel Xeon).", "Our DFT code, r²SCAN single point with band energies, 3 runs (12 atoms, 4×4×4 k-mesh): from 14 s (bands at 191 k-points) to 24 s (bands at 320 k-points) on 16 vCPUs (Intel Xeon), summing to 56 s.", "BoltzTraP2, band interpolation and Boltzmann transport (12 atoms, 6 bands, 239 irreducible k-points): 9 s on 4 vCPUs (Intel Xeon).", "Together these used 18 vCPU-minutes."]}}